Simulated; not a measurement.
{"formula": "Sr3Ni2O6", "space_group": "R-3c", "property": "Bader charges", "method": {"name": "r²SCAN+U (U = 2.4 eV on Ni), with Bader's analysis of the density", "program": "our DFT code", "known_error": "In our tests on over 100 crystals, our DFT code's and VASP's mean charges of an element differed by 0.01 e in the median, and by about 0.3 e at most, in perchlorates, where our DFT code's match a calculation with all the electrons."}, "notes": ["Sites are numbered by element in the order of the structure's list, and are given only where an element's atoms differ by 0.05 e or more.", "A Bader charge is not an oxidation state: in a salt it's usually smaller, and in an alloy it also counts how the atoms share the space.", "Our own script averages the atoms' charges, and gives any maximum of the density on a bond between two like atoms of a non-metal or metalloid to those atoms.", "The remaining notes are on the crystal's structure and ground state.", "In our tests on oxides of divalent Mn or Ni, the gap in r²SCAN with a U was mostly too narrow, by up to 1.8 eV.", "r²SCAN+U can choose the wrong magnetic order, or give one to a crystal that really has none."], "caution": "The crystal's structure or ground state is in some doubt; see the notes after the results.", "values": {"mean_charges_e": {"Sr": 1.59, "Ni": 1.36, "O": -1.24}, "charges_of_unlike_sites_e": {"Ni1": 1.23, "Ni2": 1.48}, "mean_basin_volumes_Å3": {"Sr": 15.6, "Ni": 8.6, "O": 12.7}}, "structure": {"cell": {"a": 9.486, "c": 10.777}, "sites": [["Sr", "18e", 0.3663, 0, 0.25], ["Ni", "6a", 0, 0, 0.25], ["Ni", "6b", 0, 0, 0], ["O", "36f", 0.0252, 0.1691, 0.3917]], "relaxed_in": "r²SCAN+U (U = 2.4 eV on Ni)", "starting_structure": "a guess, made by putting other elements into another crystal's structure, and relaxing or resizing it with learned potentials"}, "ground_state": {"method": "r²SCAN+U", "program": "our DFT code", "energy_above_hull_meV_per_atom": 0, "magnetic_order": "ferromagnetic", "kind_of_order_is_decided_in_this_method": false}, "notes_on_the_results": {"notes": ["The remaining notes are on the crystal's structure and ground state.", "The magnetic order is undecided, since the lowest states are too close to rank with confidence.", "The gap depends on the order: in r²SCAN+U and on the same k-points, another state, with opposed spins and no net moment, has a gap that is 0.06 eV wider."]}, "run_times": {"this_property": ["Our DFT code, r²SCAN+U single point with Bader charges (22 atoms, 128 k-points, spin-polarised): 42 s on 16 vCPUs (AMD EPYC)."]}}